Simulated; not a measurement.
{"formula": "C6H24Br2N4O2", "space_group": "P2_1/c", "property": "relaxed structure and formation energy", "method": {"name": "r²SCAN+rVV10", "program": "dft", "known_error": "On molecular and organic crystals with hydrogen in our tests, none with a Hubbard U, it put 14 formation energies 0.1 eV per atom below their measured enthalpies, and made volumes 5% too small, on average. Its competing phases and elements may have used any of our builds. Put on one zero, their energies agreed within 0.13 meV per atom in nine of ten, but about one magnetic run in fifty ended in another state."}, "notes": ["The hull is built from a list of measured and predicted phases of these elements, in the same method. Most of those were relaxed by a learned potential and then loosely by DFT, which in a few left the potential's cell as it was.", "The formation energy leaves out zero-point energy, which matters with so much hydrogen, and in our tests those of compounds rich in N–H bonds lay 0.06 to 0.19 eV per atom below their measured enthalpies.", "The cohesive energy is relative to free atoms, and not to free molecules.", "An organic compound can lie far above the hull and still keep, since its bonds change only over high barriers.", "The groups are judged by their atoms' distances, and leave out bonds to metals.", "A label such as C1 counts that element's sites, in the structure's order.", "The formation energy is relative to graphite, H₂ molecules, O₂ molecules, N₂ molecules and solid Br₂.", "Our list of phases has no other structure of this formula, so none was compared.", "In a crystal of molecules, the gap in r²SCAN+rVV10 was typically 35 to 45% narrower than by G₀W₀ in our tests."], "values": {"formation_energy_eV_per_atom": -0.409, "energy_above_hull_meV_per_atom": 80, "cohesive_energy_eV_per_atom": 3.83, "band_gap_eV": 5.07, "gap_is_direct": false, "least_direct_gap_eV": 5.25, "density_g_per_cm3": 1.74, "volume_Å3_per_atom": 8.63, "magnetic_order": "none", "covalent_groups_of_non_metals_per_formula_unit": {"C6H20N4": 1, "H2O": 2}, "dimensions_of_bonding": 0, "is_polar": false, "nearest_neighbours_Å": {"H–O": 0.97, "H–N": 1.02, "C–H": 1.09, "H–Br": 2.32}, "neighbours": {"C1, C2 and C3": "2 H at 1.09 to 1.10 Å (107 to 109° apart), 1 N at 1.46 to 1.48 Å and 1 C at 1.52 Å (N–C–C 109 to 111°)", "H1 and H6": "1 N at 1.03 Å, facing 1 Br at 2.32 to 2.46 Å (N–H···Br 158 to 163°)", "H2": "1 N at 1.02 Å, facing 1 Br at 2.53 Å (N–H···Br 170°)", "H3, H4, H5, H7, H8 and H10": "1 C at 1.09 to 1.10 Å", "H9": "1 N at 1.05 Å, facing 1 O at 1.68 Å (N–H···O 166°)", "H11": "1 O at 1.01 Å, facing 1 N at 1.68 Å (O–H···N 174°)", "H12": "1 O at 0.97 Å, facing 1 Br at 2.39 Å (O–H···Br 171°)", "O": "2 H at 0.97 and 1.01 Å (106° apart)", "N1": "1 H at 1.02 Å and 2 C at 1.46 and 1.47 Å (C–N–C 111°)", "N2": "3 H (2 at 1.03 and 1 at 1.05 Å) and 1 C at 1.48 Å", "Br": "3 H (1 at 2.32, 1 at 2.39 and 1 at 2.46 Å)"}, "lowest_mixture_of_other_formulas": [{"formula": "NH3·H2O", "space_group": "Pbca", "share_of_atoms": 0.368, "formation_energy_eV_per_atom": -0.675}, {"formula": "NH4Br", "space_group": "P-43m", "share_of_atoms": 0.316, "formation_energy_eV_per_atom": -0.6, "structure_is_from": "the Materials Project"}, {"formula": "CH4", "space_group": "I-43m", "share_of_atoms": 0.197, "formation_energy_eV_per_atom": -0.258, "structure_is_from": "the Materials Project"}, {"formula": "C", "share_of_atoms": 0.118}], "energy_above_that_mixture_meV_per_atom": 80}, "structure": {"cell": {"a": 4.596, "b": 10.77, "c": 13.252, "beta": 91.74}, "sites": [["C", "4e", 0.0824, 0.1027, 0.3126], ["C", "4e", 0.0969, 0.5123, 0.4558], ["C", "4e", 0.1026, 0.5707, 0.2804], ["H", "4e", -0.011, 0.6503, 0.0377], ["H", "4e", 0.1962, 0.1235, 0.1183], ["H", "4e", 0.2231, 0.0253, 0.3355], ["H", "4e", 0.2153, 0.1851, 0.3004], ["H", "4e", 0.2227, 0.071, 0.9383], ["H", "4e", 0.242, 0.5562, 0.0874], ["H", "4e", 0.2541, 0.5863, 0.4752], ["H", "4e", 0.2298, 0.0128, 0.7656], ["H", "4e", 0.2384, 0.7093, 0.1222], ["H", "4e", 0.2559, 0.6466, 0.2978], ["H", "4e", 0.2819, 0.5814, 0.6613], ["H", "4e", 0.4268, 0.6643, 0.7482], ["O", "4e", 0.384, 0.6632, 0.6758], ["N", "4e", 0.0809, 0.0449, 0.134], ["N", "4e", 0.1112, 0.6312, 0.1028], ["Br", "4e", 0.3925, 0.1625, 0.5809]], "relaxed_in": "r²SCAN+rVV10", "before_relaxation": {"source": "a measured one from the Crystallography Open Database", "space_group": "P2_1/c", "cell": {"a": 4.741, "b": 10.935, "c": 13.315, "beta": 91.77}, "sites": [["C", "4e", 0.0752, 0.1025, 0.3134], ["C", "4e", 0.0944, 0.5126, 0.4558], ["C", "4e", 0.1049, 0.5711, 0.2801], ["H", "4e", 0.017, 0.644, 0.043], ["H", "4e", 0.174, 0.111, 0.1228], ["H", "4e", 0.183, 0.044, 0.3357], ["H", "4e", 0.184, 0.17, 0.309], ["H", "4e", 0.197, 0.059, 0.9401], ["H", "4e", 0.203, 0.575, 0.0876], ["H", "4e", 0.212, 0.581, 0.472], ["H", "4e", 0.218, 0.002, 0.769], ["H", "4e", 0.226, 0.709, 0.114], ["H", "4e", 0.244, 0.643, 0.2945], ["H", "4e", 0.319, 0.617, 0.669], ["H", "4e", 0.431, 0.662, 0.742], ["O", "4e", 0.3829, 0.6653, 0.6772], ["N", "4e", 0.0775, 0.0451, 0.1345], ["N", "4e", 0.1145, 0.6306, 0.1016], ["Br", "4e", 0.3856, 0.1611, 0.5799]]}}, "measured": ["The calculation began from the structure of COD 7051337 (New Journal of Chemistry, 2000, doi:10.1039/b004641h)."], "notes_on_the_results": {"notes": ["DFT reaches this structure both by itself and after a learned potential has taken the relaxation's first steps. No distortion of lower symmetry was looked for, except any that an order of spins or orbitals brings, so the crystal may be unstable against one.", "The strongest bonds, judged by their lengths, form separate C₆H₂₀N₄ and H₂O groups and single Br atoms, and the shortest contact between those is H–O at 1.68 Å. Between atoms other than H it is O–N at 2.69 Å.", "No moments survive from a start with parallel spins.", "The band gap is indirect, from the zone-boundary point k = (0.5, 0, 0) to Γ. The least direct gap lies at Γ. Here k is in the reciprocal axes of the conventional cell."]}, "run_times": {"relaxation_and_ground_state": ["The learned potential PET-MAD, first guess at the structure, which DFT may not use (76 atoms): 55 s on 4 vCPUs (AMD EPYC).", "r²SCAN+rVV10 single point, 2 runs (76 atoms, 16 k-points, spin-polarised): 16 to 26 s each on 16 vCPUs (Intel Xeon).", "r²SCAN+rVV10 relaxation, 5 runs (76 atoms): from 10 s (16 k-points, 2 steps) to 43 s (16 k-points, 13 steps) on 16 vCPUs, summing to 1.7 min.", "r²SCAN+rVV10 single point with band energies, 2 runs (76 atoms, 16 k-points): 21 s (bands at 20 k-points) and 27 s (bands at 54 k-points) on 16 vCPUs (Intel Xeon).", "Together these used 55 vCPU-minutes."]}}